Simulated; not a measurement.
{"formula": "SnTe5", "space_group": "P2/m", "property": "optical response and colour of a metal", "method": {"name": "r²SCAN+rVV10", "program": "dft", "known_error": "In our tests on 21 metals, its reflectance near 633 nm missed the measured one by 4 percentage points in the median, but by 19 to 28 in copper, TiN and AuAl₂, and in an earlier test by 38 in VN."}, "notes": ["The spectrum is that of independent particles, without local fields or spin–orbit coupling. The free electrons' damping isn't calculated, but taken as 0.1 eV. The transitions between bands are smeared by 0.1 eV, and their lifetimes, which would smooth peaks and dips, are left out.", "A reflectance is a flat surface's at normal incidence, and the colour is that of its mirror reflection in daylight. They and ε are means over polarisations. The film is free-standing and has that mean ε, and the sunlight is AM1.5G. The sphere is far smaller than the wavelength, and a value for a range is a mean over photon energy.", "The lowest plasmon is taken as the first energy at which ε₁ rises through zero with an ε₂ under 2, or under 5 if that zero is sharp. The strongest peak of energy loss can lie far higher. Over 8 eV ε₁ often grazes zero, so the plasmon can be many eV wide, and another zero could have counted. Its energy hasn't been tested against measurement."], "structure": {"cell": {"a": 5.629, "b": 4.244, "c": 8.106, "beta": 94.69}, "sites": [["Sn", "1a", 0, 0, 0], ["Te", "1f", 0, 0.5, 0.5], ["Te", "2m", 0.2882, 0, 0.3359], ["Te", "2n", 0.3327, 0.5, 0.8623]], "relaxed_in": "r²SCAN+rVV10", "starting_structure": "a calculated one from the Alexandria database"}, "values": {"unscreened_plasma_energy_of_free_electrons_eV": 4.33, "least_unscreened_plasma_energy_over_polarisations_eV": 3.74, "polarisation_of_plasmon_and_onset": "in the direction in which the crystal conducts best", "lowest_plasmon_eV": 16.8, "interband_onset_eV": null, "reflectance_percent": {"450 nm": 76, "550 nm": 76, "633 nm": 71, "650 nm": 70}, "permittivity_at_633_nm": {"ε1": -16, "ε2": 43}, "interband_ε2": {"0.5 eV": 78, "0.75 eV": 56, "1 eV": 43, "1.25 eV": 36, "1.5 eV": 43, "2 eV": 40, "3 eV": 8.0, "5 eV": 2.8}, "plasmonic_quality_−ε1/ε2_at_633_nm": 0.37, "colour_CIELAB": {"L*": 89, "a*": -2, "b*": -1, "C*": 2}, "sunlight_absorbed_by_an_opaque_piece_percent": 30, "daylight_through_a_10_nm_film_percent": 12, "width_of_hyperbolic_range_eV": 0.0, "absorption_of_a_small_sphere_in_water_um2_per_um3": {"400 to 700 nm": 11, "700 to 1350 nm": 3.5}, "mean_interband_ε2_from_800_to_2500_nm": 49}, "ground_state": {"method": "r²SCAN+rVV10", "program": "dft", "energy_above_hull_meV_per_atom": 42, "magnetic_order": "none"}, "notes_on_the_results": {"notes": ["The free electrons' plasma energy is 4.33 eV (5.0 at 46° from c, 4.2 at 41° from a and 3.7 along b). The plasmon is given for light polarised in the direction in which the crystal conducts best. That polarisation's ε₁ first rises through zero at 1.37 eV, but with an ε₂ of 26 that is too damped to count as a plasmon. The lowest zero that is sharp, or has little loss, is the plasmon at 16.80 eV.", "Up to 8 eV, the mean ε₂ of the transitions between bands has local peaks of 78 at 0.6 eV, 44 at 1.7 eV and 5.7 at 7.1 eV. For light polarised in the direction in which the crystal conducts best, the ε₂ of the transitions between bands is already over 1 at 0.3 eV, the lowest energy that is looked at, so no onset is given. A clear window, in which it stays under 1 just above the plasmon, is looked for only where the plasmon lies under 5 eV.", "At 633 nm, by axis, ε is −26 + 54i at 39° from c, −20 + 35i along b and −1.7 + 39i at 44° from a. Depending on the polarisation, the reflectance runs from 64 to 76%, a contrast of 12 points.", "Between 0.5 and 5 eV, a small sphere of it in water absorbs with its most prominent peak at 4.92 eV, where its cross-section for each volume is 156 μm² per μm³ and ε is −3.5 + 2.5i for the polarisation that absorbs most. The sphere's plasmon needs ε₁ near −3.5 and a small ε₂.", "From 0.75 eV to 1.37 eV, ε₁ is negative for one polarisation and positive for another, and that is the widest of several such stretches. But to count as hyperbolic it has to be larger in size than ε₂ in both, and no such range is 0.05 eV wide. Within that stretch it comes nearest at 1.25 eV, where ε is −7.9 + 27i at 33° from a and 12 + 40i at 28° from c."]}, "run_times": {"this_property": ["r²SCAN+rVV10 single point with independent-particle optics (6 atoms, 320 k-points, 53 empty bands): 52 min on 4 vCPUs (AMD EPYC)."]}}